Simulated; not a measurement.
{"formula": "Sr3Cr2O8", "space_group": "R-3m", "property": "formation and cohesive energy", "units": {"formation energy": "eV per atom", "cohesive energy": "eV per atom"}, "notes": ["The measured volume is a single paper's, mostly at room temperature, and other papers' can differ from it by 1 or 2%.", "These energies are for 0 K, without zero-point motion, and without spin–orbit coupling unless their method names it.", "The starting structure is a measured one from the Crystallography Open Database, with 13 atoms in the primitive cell.", "The ground states with a U are in r²SCAN+U (U = 1 eV on Cr) and PBE+U (U = 2.8 eV on Cr).", "Each ground state has the lowest of a few collinear magnetic orders, which needn't be the real crystal's.", "A method without structure_from relaxed the crystal itself. Its time sums all of its runs on this crystal, with any search of magnetic orders. A method with structure_from starts from that ground state, whose runs its time leaves out, and so does one with relaxed_again_from, which then relaxes the crystal by its own method. Runs on elements and free atoms, which many crystals share, are mostly left out too. Machines differ, so like runs' times can differ severalfold. K-points are counted before symmetry."], "notes_on_several_methods": [{"methods": ["LDA", "BLYP", "PBE", "PBEsol", "revPBE", "RPBE", "PBE+D3", "revPBE+D3", "r²SCAN", "r²SCAN+D3", "r²SCAN+D4", "r²SCAN+rVV10"], "note": "The ground state's runs didn't search the filling of the open d or f shell, so a state of lower energy, perhaps with a gap, may have been missed."}], "calculated": {"the local density approximation": [{"method": "LDA", "program": "dft", "notes": ["Its PAW files were made for PBE, and in tests two programs' LDA formation energies typically differed by 0.01 eV per atom, and by 0.02 in oxides."], "values": {"formation energy": -2.801}, "volume_above_measured_percent": -6.5, "magnetic_order": "ferromagnetic", "vCPU_hours": 1.6, "longest_run": "LDA relaxation (13 atoms, 240 k-points, spin-polarised, 9 steps): 78 s on 16 vCPUs (AMD EPYC)"}], "GGAs": [{"method": "BLYP", "program": "dft", "values": {"formation energy": -2.66}, "volume_above_measured_percent": 6.5, "magnetic_order": "ferromagnetic", "vCPU_hours": 2.5, "longest_run": "BLYP relaxation (13 atoms, 200 k-points, spin-polarised, 11 steps): 2.0 min on 16 vCPUs (Intel Xeon)"}, {"method": "PBE", "program": "dft", "values": {"formation energy": -2.503}, "volume_above_measured_percent": 2.7, "magnetic_order": "ferromagnetic", "vCPU_hours": 1.4, "longest_run": "PBE relaxation (13 atoms, 240 k-points, spin-polarised, 8 steps): 54 s on 16 vCPUs (AMD EPYC)"}, {"method": "PBEsol", "program": "dft", "values": {"formation energy": -2.556}, "volume_above_measured_percent": -2.5, "magnetic_order": "ferromagnetic", "vCPU_hours": 2.4, "longest_run": "PBEsol relaxation (13 atoms, 240 k-points, spin-polarised, 11 steps): 2.7 min on 16 vCPUs (Intel Xeon)"}, {"method": "revPBE", "program": "dft", "values": {"formation energy": -2.366}, "volume_above_measured_percent": 6.3, "magnetic_order": "ferromagnetic", "vCPU_hours": 2.5, "longest_run": "revPBE relaxation (13 atoms, 200 k-points, spin-polarised, 10 steps): 3.4 min on 16 vCPUs (AMD EPYC)", "notes_on_the_results": {"notes": ["Its formation energy is from fcc Sr (space group Fm-3m, ferromagnetic in revPBE, unlike the real metal), antiferromagnetic bcc Cr (space group Im-3m) and O₂ molecules."]}}, {"method": "RPBE", "program": "dft", "values": {"formation energy": -2.36}, "volume_above_measured_percent": 7.6, "magnetic_order": "ferromagnetic", "vCPU_hours": 2.6, "longest_run": "RPBE relaxation (13 atoms, 200 k-points, spin-polarised, 12 steps): 2.4 min on 16 vCPUs (Intel Xeon)", "notes_on_the_results": {"notes": ["Its formation energy is from fcc Sr (space group Fm-3m, ferromagnetic in RPBE, unlike the real metal), antiferromagnetic bcc Cr (space group Im-3m) and O₂ molecules."]}}], "GGAs with dispersion forces": [{"method": "PBE+D3", "program": "dft", "values": {"formation energy": -2.566}, "volume_above_measured_percent": 0.0, "magnetic_order": "ferromagnetic", "vCPU_hours": 1.9, "longest_run": "PBE+D3 relaxation (13 atoms, 245 k-points, spin-polarised, 6 steps): 64 s on 16 vCPUs (AMD EPYC)"}, {"method": "revPBE+D3", "program": "dft", "values": {"formation energy": -2.485}, "volume_above_measured_percent": 0.9, "magnetic_order": "ferromagnetic", "vCPU_hours": 1.6, "longest_run": "revPBE+D3 relaxation (13 atoms, 525 k-points, spin-polarised, 2 steps): 54 s on 16 vCPUs (Intel Xeon)"}], "meta-GGAs": [{"method": "r²SCAN", "program": "dft", "values": {"formation energy": -2.707, "cohesive energy": 5.41}, "volume_above_measured_percent": -0.4, "magnetic_order": "ferromagnetic, undecided", "vCPU_hours": 15, "longest_run": "r²SCAN relaxation (26 atoms, 120 k-points, spin-polarised, 10 steps): 10 min on 16 vCPUs (Intel Xeon)", "notes_on_the_results": {"notes": ["Its formation energy is from fcc Sr (space group Fm-3m, ferromagnetic in r²SCAN, unlike the real metal; the moments lower it by about 8 meV per atom), antiferromagnetic bcc Cr (space group Im-3m) and O₂ molecules."]}}, {"method": "r²SCAN+D3", "program": "dft", "values": {"formation energy": -2.744}, "volume_above_measured_percent": -1.6, "magnetic_order": "ferromagnetic, undecided", "vCPU_hours": 26, "longest_run": "r²SCAN+D3 relaxation (26 atoms, 392 k-points, spin-polarised, 9 steps): 18 min on 16 vCPUs (Intel Xeon)", "notes_on_the_results": {"notes": ["Its formation energy is from fcc Sr (space group Fm-3m, ferromagnetic in r²SCAN+D3, unlike the real metal; the moments lower it by about 8 meV per atom), antiferromagnetic bcc Cr (space group Im-3m) and O₂ molecules."]}}, {"method": "r²SCAN+D4", "program": "dft", "values": {"formation energy": -2.749}, "volume_above_measured_percent": -1.0, "magnetic_order": "ferromagnetic, undecided", "vCPU_hours": 23, "longest_run": "r²SCAN+D4 relaxation (26 atoms, 60 k-points, spin-polarised, 10 steps): 14 min on 16 vCPUs (Intel Xeon)", "notes_on_the_results": {"notes": ["Its formation energy is from fcc Sr (space group Fm-3m, ferromagnetic in r²SCAN+D4, unlike the real metal; the moments lower it by about 8 meV per atom), antiferromagnetic bcc Cr (space group Im-3m) and O₂ molecules."]}}, {"method": "r²SCAN+rVV10", "program": "dft", "values": {"formation energy": -2.759, "cohesive energy": 5.54}, "volume_above_measured_percent": -1.8, "magnetic_order": "ferromagnetic, undecided", "vCPU_hours": 16, "longest_run": "r²SCAN+rVV10 relaxation (13 atoms, 567 k-points, spin-polarised, 2 steps): 7.0 min on 16 vCPUs (Intel Xeon)", "notes_on_the_results": {"notes": ["Its formation energy is from fcc Sr (space group Fm-3m, ferromagnetic in r²SCAN+rVV10, unlike the real metal; the moments lower it by about 8 meV per atom), antiferromagnetic bcc Cr (space group Im-3m) and O₂ molecules."]}}], "functionals with a Hubbard U": [{"method": "PBE+U", "program": "dft", "is_fitted_to_such_measurements": true, "notes": ["The reference energies of O₂, F₂, Cl₂ and each metal with a U, and most values of U, were fitted to measured formation enthalpies, which may have included this crystal's."], "values": {"formation energy": -2.63}, "volume_above_measured_percent": 3.0, "magnetic_order": "ferromagnetic", "vCPU_hours": 4.0, "longest_run": "PBE+U relaxation (13 atoms, 128 k-points, spin-polarised, 15 steps): 3.0 min on 16 vCPUs (AMD EPYC)"}, {"method": "r²SCAN+U", "program": "dft", "is_fitted_to_such_measurements": true, "notes": ["The reference energies of O₂, F₂, Cl₂ and each metal with a U, and most values of U, were fitted to measured formation enthalpies, which may have included this crystal's."], "values": {"formation energy": -2.668}, "volume_above_measured_percent": -0.4, "magnetic_order": "ferromagnetic", "vCPU_hours": 4.8, "longest_run": "r²SCAN+U single point (52 atoms, 24 k-points, spin-polarised, light settings): 3.0 min on 16 vCPUs (AMD EPYC)", "notes_on_the_results": {"notes": ["Its formation energy is from fcc Sr (space group Fm-3m, ferromagnetic in r²SCAN, unlike the real metal; the moments lower it by about 8 meV per atom), Cr's fitted energy and O₂'s fitted energy."]}}], "hybrid functionals": [{"method": "B3LYP", "program": "dft", "values": {"formation energy": -2.661}, "volume_above_measured_percent": 3.2, "magnetic_order": "ferromagnetic", "vCPU_hours": 185, "longest_run": "B3LYP relaxation (13 atoms, 98 k-points, spin-polarised, 17 steps): 2.6 h on 16 vCPUs (AMD EPYC)"}, {"method": "HSE06", "program": "dft", "values": {"formation energy": -2.435}, "volume_above_measured_percent": 0.0, "magnetic_order": "ferromagnetic", "vCPU_hours": 174, "longest_run": "HSE06 relaxation (13 atoms, 98 k-points, spin-polarised, 12 steps): 1.8 h on 16 vCPUs (AMD EPYC)", "notes_on_the_results": {"notes": ["Its formation energy is from fcc Sr (space group Fm-3m, ferromagnetic in the lowest state that our search found in HSE06, unlike the real metal; the moments lower it by about 5 meV per atom), antiferromagnetic bcc Cr (space group Im-3m) and O₂ molecules."]}}, {"method": "HSE06+D3", "program": "dft", "values": {"formation energy": -2.525}, "volume_above_measured_percent": -3.2, "magnetic_order": "ferromagnetic", "vCPU_hours": 157, "longest_run": "HSE06+D3 relaxation (13 atoms, 98 k-points, spin-polarised, 14 steps): 2.0 h on 16 vCPUs (AMD EPYC)", "notes_on_the_results": {"notes": ["Its formation energy is from fcc Sr (space group Fm-3m, ferromagnetic in the lowest state that our search found in HSE06+D3, unlike the real metal; the moments lower it by about 5 meV per atom), antiferromagnetic bcc Cr (space group Im-3m) and O₂ molecules."]}}, {"method": "HSEsol", "program": "dft", "values": {"formation energy": -2.523}, "volume_above_measured_percent": -3.5, "magnetic_order": "ferromagnetic", "vCPU_hours": 183, "longest_run": "HSEsol relaxation (13 atoms, 98 k-points, spin-polarised, 13 steps): 2.5 h on 16 vCPUs (Intel Xeon)", "notes_on_the_results": {"notes": ["Its formation energy is from fcc Sr (space group Fm-3m, ferromagnetic in the lowest state that our search found in HSEsol, unlike the real metal), antiferromagnetic bcc Cr (space group Im-3m) and O₂ molecules."]}}, {"method": "PBE0", "program": "dft", "values": {"formation energy": -2.452}, "volume_above_measured_percent": -0.1, "magnetic_order": "ferromagnetic", "vCPU_hours": 205, "longest_run": "PBE0 relaxation (13 atoms, 98 k-points, spin-polarised, 14 steps): 2.9 h on 16 vCPUs (Intel Xeon)"}, {"method": "r²SCAN0", "program": "dft", "values": {"formation energy": -2.553}, "volume_above_measured_percent": -1.9, "magnetic_order": "ferromagnetic", "vCPU_hours": 180, "longest_run": "r²SCAN0 relaxation (13 atoms, 98 k-points, spin-polarised, 14 steps): 2.1 h on 16 vCPUs (AMD EPYC)", "notes_on_the_results": {"notes": ["Its formation energy is from fcc Sr (space group Fm-3m, ferromagnetic in the lowest state that our search found in r²SCAN0, unlike the real metal), antiferromagnetic bcc Cr (space group Im-3m) and O₂ molecules."]}}, {"method": "r²SCANh", "program": "dft", "values": {"formation energy": -2.654}, "volume_above_measured_percent": -1.0, "magnetic_order": "ferromagnetic", "vCPU_hours": 181, "longest_run": "r²SCANh relaxation (26 atoms, 32 k-points, spin-polarised, 10 steps): 2.6 h on 16 vCPUs (Intel Xeon)", "notes_on_the_results": {"notes": ["Its formation energy is from fcc Sr (space group Fm-3m, ferromagnetic in the lowest state that our search found in r²SCANh, unlike the real metal; the moments lower it by about 15 meV per atom), antiferromagnetic bcc Cr (space group Im-3m) and O₂ molecules."]}}]}, "notes_on_the_results": {"notes_on_several_methods": [{"methods": ["PBE+U", "r²SCAN+U", "B3LYP", "HSE06", "HSE06+D3", "HSEsol", "PBE0", "r²SCAN0", "r²SCANh"], "note": "Its relaxed structure has space group C2."}]}}